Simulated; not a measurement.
{"formula": "SnSb4Se7", "space_group": "P-3m1", "property": "band gap", "method": {"name": "HSE06, without phonons or spin–orbit coupling, but for the values that name the coupling", "program": "dft"}, "notes": ["The change that spin–orbit coupling makes to the gap is from HSE06 made self-consistent with it.", "In our tests on 16 gaps under 4 eV, HSE06 with the coupling was 0.2 eV narrower than measured on average, and it can be 1 eV narrower in an ionic crystal.", "The remaining notes are on the crystal's structure and ground state.", "The ground state's two gaps alone don't show whether spin–orbit coupling has inverted the bands."], "caution": "Some of these results are doubtful; see the notes after them.", "structure": {"cell": {"a": 4.059, "c": 22.803}, "sites": [["Sn", "1a", 0, 0, 0], ["Sb", "2d", "1/3", "2/3", 0.1619], ["Sb", "2d", "1/3", "2/3", 0.4182], ["Se", "1b", 0, 0, 0.5], ["Se", "2c", 0, 0, 0.2283], ["Se", "2d", "1/3", "2/3", 0.649], ["Se", "2d", "1/3", "2/3", 0.9211]], "relaxed_in": "r²SCAN+rVV10", "starting_structure": "a calculated one from the Alexandria database"}, "values": {"band_gap_eV": 0.31, "gap_type": "direct", "valence_top_at": "A", "conduction_bottom_at": "A", "least_direct_gap_eV": 0.31, "band_gap_with_spin_orbit_eV": 0.2, "least_direct_gap_with_spin_orbit_eV": 0.2}, "ground_state": {"method": "r²SCAN+rVV10", "program": "dft", "energy_above_hull_meV_per_atom": 22, "band_gap_eV": 0.18, "band_gap_with_spin_orbit_eV": 0.09, "magnetic_order": "none"}, "notes_on_the_results": {"notes": ["In so narrow a gap the coupling may have inverted the bands, which this calculation doesn't check.", "The remaining notes are on the crystal's structure and ground state.", "Another structure of this formula, one built by analogy with a form of SnSb₄S₇, in space group P2_1/m, lies 14 meV per atom below the crystal."], "on_the_method": {"known_error": "In our tests on 27 semiconductors to which it gave under 1 eV, HSE06 missed the measured gap by 0.2 eV on average."}}, "run_times": {"this_property": ["HSE06 single point with band energies, 6 runs (12 atoms): from 33 s (36 k-points, bands at 3 k-points) to 1.7 min (98 k-points, bands at 5 k-points) on 16 vCPUs (AMD EPYC), summing to 6.1 min.", "HSE06+SOC single point with band energies, 3 runs (12 atoms, 36 k-points): from 3.1 min to 4.0 min (both of those: bands at 3 k-points) on 32 vCPUs (AMD EPYC), summing to 10 min.", "Together these used 7.1 vCPU-hours."]}}